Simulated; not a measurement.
{"formula": "FrRh5S8", "space_group": "C2/m", "property": "relaxed structure and formation energy", "method": {"name": "r²SCAN", "program": "dft", "known_error": "On compounds other than oxides and halides in our tests, it missed measured formation enthalpies by 0.06 eV per atom and volumes by 1.6% on average."}, "notes": ["A learned potential took the relaxation's first steps, and DFT finished it. No distortion of lower symmetry was looked for, except any that an order of spins or orbitals brings, so the crystal may be unstable against one.", "The values with spin–orbit coupling rest on a further run, with no atom moved. All the others leave it out.", "The hull is built from a list of measured and predicted phases of these elements, in the same method. Most of those were relaxed by a learned potential and then loosely by DFT, which in a few left the potential's cell as it was.", "A label such as Rh1 counts that element's sites, in the structure's order.", "The formation energy is relative to bcc Fr (a calculated form, as the solid has never been made), fcc Rh and orthorhombic S₈.", "Our list of phases has no other structure of this formula, so none was compared.", "Nearly all the compounds of Fr from which the hull is built are copies of like elements' compounds, so a missing competing phase is likelier than usual.", "Francium has no stable isotope, so this crystal is radioactive."], "caution": "Some of these results are doubtful; see the notes after them.", "values": {"formation_energy_eV_per_atom": -0.692, "energy_above_hull_meV_per_atom": 0, "band_gap_eV": 0.63, "gap_is_direct": false, "least_direct_gap_eV": 0.97, "density_g_per_cm3": 6.12, "volume_Å3_per_atom": 19.28, "magnetic_order": "none", "formation_energy_with_spin_orbit_eV_per_atom": -0.693, "band_gap_with_spin_orbit_eV": 0.63, "least_direct_gap_with_spin_orbit_eV": 0.96, "dimensions_of_bonding": 3, "is_polar": false, "nearest_neighbours_Å": {"Rh–S": 2.31, "Fr–S": 3.46}, "neighbours": {"Fr": "10 S (4 at 3.46, 4 at 3.72 and 2 at 3.80 Å) and 2 Fr at 3.54 Å", "Rh1": "6 S (4 at 2.37 and 2 at 2.40 Å) [RhS₆ octahedron, angles 83 to 97°]", "Rh2 and Rh3": "6 S at 2.31 to 2.54 Å and 1 Rh at 2.97 Å [RhS₆ octahedron, angles 84 to 100°]", "S1": "4 Rh (1 at 2.31, 2 at 2.37 and 1 at 2.45 Å) and 1 Fr at 3.80 Å", "S2": "5 Rh (1 at 2.41, 2 at 2.51 and 2 at 2.54 Å)", "S3 and S4": "3 Rh at 2.32 to 2.40 Å and 2 Fr at 3.46 to 3.72 Å"}, "lowest_mixture_of_other_formulas": [{"formula": "Rh2S3", "space_group": "Pbcn", "share_of_atoms": 0.786, "formation_energy_eV_per_atom": -0.626, "structure_is_from": "the Materials Project"}, {"formula": "Fr2Rh3S4", "space_group": "Fmmm", "share_of_atoms": 0.129, "formation_energy_eV_per_atom": -0.823, "structure_is_by_analogy": true}, {"formula": "Fr2S2", "space_group": "Immm", "share_of_atoms": 0.086, "formation_energy_eV_per_atom": -1.051, "structure_is_by_analogy": true}], "energy_above_that_mixture_meV_per_atom": -4}, "structure": {"cell": {"a": 18.191, "b": 3.539, "c": 8.701, "beta": 105.49}, "sites": [["Fr", "2a", 0, 0, 0], ["Rh", "2d", 0, 0.5, 0.5], ["Rh", "4i", 0.1604, 0, 0.4747], ["Rh", "4i", 0.2031, 0, 0.8291], ["S", "4i", 0.0775, 0, 0.6354], ["S", "4i", 0.2617, 0, 0.344], ["S", "4i", 0.3224, 0, 0.0163], ["S", "4i", 0.4108, 0, 0.6592]], "relaxed_in": "r²SCAN", "before_relaxation": {"source": "a guess, made by putting other elements into another crystal's structure, with its cell estimated from like compounds, by learned potentials and a fit to DFT's volumes", "space_group": "C2/m", "cell": {"a": 18.27, "b": 3.553, "c": 8.668, "beta": 105.76}, "sites": [["Fr", "2a", 0, 0, 0], ["Rh", "2d", 0, 0.5, 0.5], ["Rh", "4i", 0.1605, 0, 0.4718], ["Rh", "4i", 0.2036, 0, 0.8268], ["S", "4i", 0.0769, 0, 0.6327], ["S", "4i", 0.2623, 0, 0.3485], ["S", "4i", 0.3212, 0, 0.019], ["S", "4i", 0.4118, 0, 0.6614]]}}, "notes_on_the_results": {"notes": ["With a gap as narrow as this crystal's, r²SCAN can put the wrong valley lowest, as it does in Ge.", "Through its 6 S, Rh1 shares edges with 6 Rh, and corners with 4 Rh (Rh–S–Rh 132°). Through its 6 S, Rh2 shares a face with 1 Rh, edges with 6 Rh, and corners with 4 Rh (Rh–S–Rh 129 to 132°). Through its 6 S, Rh3 shares a face with 1 Rh, edges with 4 Rh, and corners with 6 Rh (Rh–S–Rh 129 to 132°). That count leaves out Fr.", "The relaxed crystal is itself among the listed phases, one built by analogy with a form of CsRh₅S₈.", "No moments survive from a start with parallel spins.", "The band gap is indirect, from the zone-boundary point k = (1, 0, −0.5) to a point near k = (0.33, 0.38, 0.33). The least direct gap lies at a point near k = (0.22, 0.27, 0.34). Here k is in the reciprocal axes of the conventional cell.", "At its size, the gap in r²SCAN is typically 20 to 40% too narrow, by our tests, and can be under half the real one."]}, "run_times": {"relaxation_and_ground_state": ["The learned potential PET-MAD, first guess at the structure, which DFT may not use (14 atoms): 13 s on 4 vCPUs (AMD EPYC).", "r²SCAN single point, 2 runs (14 atoms): 32 s (60 k-points) and 54 s (40 k-points, spin-polarised) on 4 vCPUs (Intel Xeon).", "r²SCAN single point (14 atoms, 192 k-points): 16 s on 16 vCPUs (Intel Xeon).", "r²SCAN relaxation (14 atoms, 80 k-points, 7 steps): 51 s on 16 vCPUs (Intel Xeon).", "r²SCAN single point with band energies, 2 runs (14 atoms, 96 k-points): 19 s (bands at 86 k-points) and 51 s (bands at 157 k-points) on 16 vCPUs (Intel Xeon).", "r²SCAN single point with band energies (14 atoms, 96 k-points, bands at 15 k-points): 38 s on 4 vCPUs (Intel Xeon).", "r²SCAN+SOC single point with band energies (14 atoms, 60 k-points, bands at 14 k-points): 1.7 min on 16 vCPUs (Intel Xeon).", "Together these used 73 vCPU-minutes."]}}